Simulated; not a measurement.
{"formula": "ZrMo", "space_group": "Imma", "property": "orbital make-up of the electronic states", "method": {"name": "r²SCAN, with Löwdin's projections of the states", "program": "our DFT code", "known_error": "In our tests on 61 crystals, our DFT code and VASP agreed within 0.05 eV on a centre and 1 point on a share nine times in ten, but another choice of orbitals often changes a share by 10 to 60% of itself, and typically moves a centre by 0.1 eV, or by 0.3 for an early metal's d and 0.7 for a metal's p."}, "notes": ["Our DFT code projects the states on free atoms' orbitals, made orthogonal by Löwdin's method, and our own script averages over energy, so counts and shares are approximate.", "A shell's centre is the mean energy of the middle 80% of its filled states, over all its element's atoms, and its marks are the means around their 10% and 90% points. Its count includes its share of the bonds, so a formally empty shell has one too.", "Energies are from the Fermi level, and states are counted down to −17 eV. A shell may have gaps between its marks, so its centre is a mean and needn't be a level. Weight in a distant band can pull a mark far out, and the centre too.", "Densities of states are of both spins, and are converged to about 5%, except beside narrow peaks and in dips. Those at the Fermi level are averaged over about 0.1 eV, so beside a steep edge they take in its tail.", "The rest of the states lies in shells that aren't named, such as most elements' outer s, or in no orbital, as between the atoms. Most metals' empty p shells aren't projected on, so their neighbours' counts and shares take in part of that weight."], "structure": {"cell": {"a": 3.318, "b": 4.739, "c": 9.594}, "sites": [["Zr", "4e", 0, 0.25, 0.1153], ["Mo", "4e", 0, 0.25, 0.6451]], "relaxed_in": "r²SCAN", "starting_structure": "a calculated one from the Alexandria database"}, "values": {"filled_shells": {"Zr 4d": {"electrons_per_atom": 3.0, "centre_eV": -1.76, "lower_mark_eV": -3.3, "upper_mark_eV": -0.3}, "Mo 4d": {"electrons_per_atom": 5.3, "centre_eV": -1.88, "lower_mark_eV": -3.3, "upper_mark_eV": -0.5}}, "states_at_the_fermi_level_per_eV_per_atom": 0.91, "mean_states_per_eV_per_atom_in_ranges_from_the_fermi_level": {"−1.5 to 0 eV": 1.21, "−0.3 to 0 eV": 1.12, "0 to 0.3 eV": 0.91, "0 to 1.5 eV": 0.69}, "shares_at_the_fermi_level_percent": {"Mo 4d": 44, "Zr 4d": 42, "the rest": 13}, "states_at_the_fermi_level_per_eV_per_atom_of_its_element": {"Zr 4d": 0.77, "Mo 4d": 0.81}}, "ground_state": {"method": "r²SCAN", "program": "our DFT code", "energy_above_hull_meV_per_atom": 84, "magnetic_order": "none"}, "notes_on_the_results": {"notes": ["Within 1.5 eV of the Fermi level the density of states, per eV and atom and averaged over about 0.1 eV, is highest (1.74) at the lower end of that range. Within 1.5 eV of the Fermi level it is lowest (0.53) at +1.10 eV."]}, "run_times": {"this_property": ["Our DFT code, r²SCAN single point with density of states (4 atoms, 11×11×11 k-mesh, 21×21×21 k-mesh for the density of states): 12 s on 16 vCPUs (AMD EPYC)."]}}